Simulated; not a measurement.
{"formula": "La2IrCuAs2O2", "space_group": "P-4m2", "property": "lattice thermal conductivity", "of": {"temperature_K": 300}, "method": {"name": "harmonic phonons by finite displacements in r²SCAN", "program": "Our DFT code for the forces and phonopy 4.13 for the interpolation, with our own scripts for the force constants and sums", "known_error": "In our tests of r²SCAN, 11 of 136 crystals with a measured structure had an imaginary mode, and in 7 crystals whose lowest mode was at 20i to 73i cm⁻¹, VASP's lay within 9 cm⁻¹ of it."}, "notes": ["The electrons are smeared by 0.15 eV, which weakens any anomaly that comes from the Fermi surface.", "In a metal an imaginary mode can depend on the functional: in our test on a compound without moments, one of about 70i cm⁻¹ in r²SCAN was a real 75 in PBEsol.", "The k-points can move a metal's low modes far: in our tests a denser mesh raised one by half in one metal, and made a large imaginary one real in another.", "The values leave out spin–orbit coupling."], "caution": "Some of these results are doubtful; see the notes after them.", "structure": {"cell": {"a": 4.143, "c": 8.505}, "sites": [["La", "2g", 0, 0.5, 0.3598], ["Ir", "1a", 0, 0, 0], ["Cu", "1b", 0.5, 0.5, 0], ["As", "2g", 0, 0.5, 0.8484], ["O", "1c", 0.5, 0.5, 0.5], ["O", "1d", 0, 0, 0.5]], "relaxed_in": "r²SCAN", "starting_structure": "a calculated one from the Open Quantum Materials Database"}, "values": {"conductivity_W_per_m_K": null}, "ground_state": {"method": "r²SCAN", "program": "our DFT code", "energy_above_hull_meV_per_atom": 43, "magnetic_order": "none"}, "notes_on_the_results": {"notes": ["No conductivity was calculated, since the Boltzmann equation needs every phonon to be real.", "The imaginary modes weren't calculated again with more k-points, although too few can make one where the bands are steep.", "There are imaginary modes at 2 of the 6 wavevectors that were calculated. The lowest calculated mode is 26i cm⁻¹ at X. It has 80% of its kinetic energy on Ir and 20% on As, and moves the atoms mostly perpendicular to c. Ir moves furthest. So the crystal, as calculated, would distort at 0 K, unless zero-point motion prevents it. Heat can make such a structure stable, which harmonic phonons can't show."]}, "run_times": {"this_property": ["Our DFT code, r²SCAN single point (8 atoms, 576 k-points): 28 s on 4 vCPUs (AMD EPYC).", "Our DFT code, r²SCAN single point, 39 runs: from 21 s (8 atoms, 576 k-points) to 69 s (16 atoms, 288 k-points) on 16 vCPUs (AMD EPYC), summing to 28 min.", "phonopy, phonon spectrum and thermal properties from given force constants (8 atoms): 2 s on 4 vCPUs (AMD EPYC).", "phonopy, phonon density of states from given force constants (8 atoms): 2 s on 4 vCPUs (AMD EPYC).", "Together these used 7.4 vCPU-hours."]}}